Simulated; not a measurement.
{"formula": "C12H14N4S2", "space_group": "P-1", "property": "lattice thermal conductivity", "of": {"temperature_K": 300}, "method": {"name": "the phonons' Boltzmann equation with three-phonon, four-phonon and isotope scattering, and wave-like tunnelling between branches, on forces from r²SCAN+rVV10", "program": "The DFT code, phono3py 4.13 and FourPhonon 1.3, with our own scripts for the force constants", "known_error": "In our tests near 300 K, some in PBEsol, crystals that were too anharmonic for this method or had imaginary modes came out at 0.3 to 4 times the measured value."}, "notes": ["An element's sites are numbered in the order in which the structure lists them.", "Wavevectors q are in the reciprocal axes of the conventional cell.", "The remaining notes are on the crystal's structure and ground state.", "In a crystal of molecules, the gap in r²SCAN+rVV10 was typically 35 to 45% narrower than by G₀W₀ in our tests."], "caution": "Some of these results are doubtful; see the notes after them.", "values": {"conductivity_W_per_m_K": null}, "structure": {"cell": {"a": 5.301, "b": 7.508, "c": 8.177, "alpha": 85.84, "beta": 85.04, "gamma": 78.4}, "sites": [["C", "2i", 0.011, 0.2853, 0.1635], ["C", "2i", 0.014, 0.7763, 0.1501], ["C", "2i", 0.202, 0.1499, 0.934], ["C", "2i", 0.2191, 0.6705, 0.062], ["C", "2i", 0.3299, 0.2396, 0.4231], ["C", "2i", 0.3662, 0.0371, 0.4703], ["H", "2i", 0.0248, 0.7991, 0.2781], ["H", "2i", 0.2189, 0.0103, 0.566], ["H", "2i", 0.3692, 0.0618, 0.8759], ["H", "2i", 0.3377, 0.965, 0.3638], ["H", "2i", 0.3586, 0.3159, 0.5267], ["H", "2i", 0.3964, 0.607, 0.1181], ["H", "2i", 0.4647, 0.2682, 0.3204], ["N", "2i", 0.2092, 0.639, 0.9049], ["N", "2i", 0.2174, 0.18, 0.0919], ["S", "2i", 0.0077, 0.3423, 0.368]], "relaxed_in": "r²SCAN+rVV10", "starting_structure": "a measured one from the Crystallography Open Database"}, "ground_state": {"method": "r²SCAN+rVV10", "program": "dft", "energy_above_hull_meV_per_atom": 216, "magnetic_order": "none"}, "notes_on_the_results": {"notes": ["The conductivity isn't settled, since the calculation gives its phonons a mean width of 13.3% of their frequencies, which is too wide for the method, whose limit is 8%. That width may be the method's error, since the crystal has stiff bonds, with phonons up to 3200 cm⁻¹, and where such bonds swing, as in a molecular ion, this method can overstate four-phonon scattering. Without four-phonon scattering, whose calculated rates are unsure once they are so high, the mean width would be 2.5%. The fitted force constants give no imaginary phonon.", "Much of the heat would pass by tunnelling between modes, which this method overestimates in a crystal of weakly bound layers, chains or molecules. The solution itself came to 1.93 W/(m K), as a mean over directions. That and the figures below may be far off, and count as no values. In our tests, crystals that were too anharmonic mostly came out at 0.4 to 0.9 times their measured conductivities, but CuI at 4 times. The force constants were fitted to the forces in 142 randomly displaced supercells, with Born charges found by perturbation theory with r²SCAN.", "By direction, the solution came to 1.84 W/(m K) along a, 1.06 along b and 2.76 along c, and its principal values are 0.82, 2.14 and 2.81. The lowest lies 22° from b. The lowest isn't settled, since much of it is tunnelling between modes, which this method overestimates across weakly bound layers or chains. The middle principal value, 2.14, may be too high, since 77% of it is tunnelling between modes, which this method overestimates across weakly bound chains or molecules.", "The heat capacity is 1.50 MJ/(m³ K). In displacements as large as classical thermal motion's, the cubic forces are 12% of the harmonic ones. The strongest bonds set that figure, which says little of a loosely held atom. Over all the modes, most of which carry little heat, the phonons' widths are on average 13.3% of their frequencies, and would be 2.5% without four-phonon scattering. Four-phonon collisions make 30% of the scattering of those that carry the heat.", "Half of the heat is carried by phonons below 39 cm⁻¹, and nine tenths below 82, in a spectrum that reaches 3200 and whose widest gap runs from 1594 to 3011. Half is carried by free paths of over 5.5 nm, in modes that hold 1.1% of the heat capacity. Half is carried by phonons that are faster than 2.1 km/s, and half by those that live longer than 2.3 ps. These medians follow whichever modes still carry the heat, so more scattering can raise them.", "By frequency, in steps of 20 cm⁻¹ from zero, the shares of the heat are 12, 39, 26, 12, 5 and 1%, with 5% above 120. By branch, counted from the lowest at each wavevector, the first 6 carry 25, 26, 25, 6, 5 and 3%, and the other 90 together 10%.", "These are the 8 modes with the largest shares of the heat on this mesh of 175 wavevectors, each with its number of equivalent wavevectors, its frequency, speed and lifetime, and their joint share: branch 1 at q = (1/7, 0, 0), ×2, 17 cm⁻¹, 2.3 km/s, 11 ps, 4.3%; branch 3 at q = (0, 1/5, 0), ×2, 34 cm⁻¹, 4.3 km/s, 2.3 ps, 3.1%; branch 2 at q = (1/7, 0, 0), ×2, 20 cm⁻¹, 2.6 km/s, 6.2 ps, 3.1%; branch 3 at q = (1/7, 0, 0), ×2, 40 cm⁻¹, 4.6 km/s, 1.9 ps, 2.8%; branch 3 at q = (0, 0, 1/5), ×2, 30 cm⁻¹, 3.5 km/s, 3.1 ps, 2.5%; branch 3 at q = (1/7, 0, −1/5), ×2, 46 cm⁻¹, 3.5 km/s, 3.6 ps, 2.5%; branch 2 at q = (0, 1/5, 1/5), ×2, 26 cm⁻¹, 2.8 km/s, 4.8 ps, 2.2%; branch 3 at q = (1/7, 1/5, 0), ×2, 38 cm⁻¹, 3.1 km/s, 3.1 ps, 2.1%. The modes nearest Γ also stand for the longer waves that the mesh misses, so their shares, and those of the lowest frequencies, depend on the mesh. The four-phonon rates are sampled at random, so the lifetime and share of a mode that is scattered mostly that way can be far off.", "It would be 18% higher without four-phonon scattering, the same with one isotope of each element, and the same by relaxation times, which treat every collision as resisting the flow. Tunnelling between modes gives 79% of it, or 1.5 W/(m K), which is left out of the shares of the heat above. Our own correction for the longest sound waves, which phono3py's mesh samples poorly, gives 4% of the conductivity. In grains of 100 nm, whose walls scatter every phonon, it is 1.90 W/(m K), or 98% as much. That includes 1.5 W/(m K) of tunnelling, which was calculated again with the walls' scattering added to the modes' widths. Of the heat in those grains, tunnelling aside, half is carried below 40 cm⁻¹ and nine tenths below 84, and the lowest three branches carry 74%. Tunnelling isn't calculated again for the mean values without four-phonon scattering and with one isotope of each element, but is held at 1.5 W/(m K).", "By the fitted force constants, the lowest optical mode at Γ is 69 cm⁻¹, moving the atoms mostly along c, with 47% of its kinetic energy on C, 26% on S and 22% on N (11% on N2 and 11% on N1); and the lowest mode of the waves that double the cell, at q = (1/2, 1/2, 0), is 30 cm⁻¹, moving the atoms mostly along c, with 52% of its kinetic energy on C, 23% on S and 20% on N (11% on N2). Under 40 cm⁻¹ the fit can be off by tens of cm⁻¹, and can hide a weak instability. A mode can be low because its atoms are heavy, so these shares needn't show which atom is held most loosely.", "At 300 K its phonons are strongly damped. Heat then also shifts their frequencies, which is left out, and can change the value by a third or more. The widths and the four-phonon share may be too high, and the conductivity too low, since the crystal has stiff bonds, with phonons up to 3200 cm⁻¹, and where such bonds swing, as in a molecular ion, this method can overstate four-phonon scattering. Hydrogen's zero-point motion is large, and its effect on the force constants is left out. In our test, r²SCAN gave LiH 1.5 times its measured conductivity, and NaH 3 times a pressed pellet's.", "In its harmonic spectrum, by frozen waves, a mode at Γ or on the zone's boundary is too soft, beside the calculation's noise, to be sure of its frequency or that it's real.", "The remaining notes are on the crystal's structure and ground state.", "Its volume ends 7% smaller than in the measured structure from which it began. The calculation leaves out thermal and zero-point expansion."]}, "run_times": {"this_property": ["Drawing of randomly displaced supercells: 8 s on 4 vCPUs (Intel Xeon).", "r²SCAN+rVV10 single point, 146 runs: from 3 s (96 atoms, 4 k-points) to 23 s (160 atoms, 4 k-points) on 16 vCPUs, summing to 20 min.", "r²SCAN DFPT permittivity and Born charges with their ground state (32 atoms, 36 k-points, further k-points of its own for the field's response): 9 s on 16 vCPUs (AMD EPYC).", "phono3py and FourPhonon, phonon Boltzmann transport with three-phonon scattering and randomly sampled four-phonon processes, after a fit of force constants to given forces (32 atoms, 175 three-phonon q-points): 31 min on 32 vCPUs (AMD EPYC).", "Together these used 22 vCPU-hours."]}}